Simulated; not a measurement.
{"formula": "Rb2SrV3F12", "space_group": "C2/m", "property": "refractive index and optical absorption", "method": {"name": "r²SCAN+U by independent particles, moved to HSE06's gap, without excitons, local fields, phonons or spin–orbit coupling", "program": "dft", "known_error": "We have no test on magnets, and in our tests on 54 other crystals with direct gaps over 1.2 eV, it missed the refractive index measured below the gap by 3% on average."}, "notes": ["HSE06 can hold up moments and open a false gap in a compound that is really a metal, as many with one d electron or a mixed valence are.", "The onsets share the error of HSE06's gap. In our tests on 44 magnetic insulators of 3d metals, HSE06 missed the measured gap, mostly an edge of absorption, by 0.7 eV on average, and was usually too wide.", "Coordinates of k are in the reciprocal axes of the conventional cell.", "The remaining notes are on the crystal's structure and ground state.", "In our tests on five chlorides and bromides, the gap in r²SCAN with a U was up to 1.5 eV too narrow. We have tested no fluoride, whose gap may be several eV too narrow.", "r²SCAN+U can choose the wrong magnetic order, or give one to a crystal that really has none.", "With a U, an order of the d orbitals can distort a crystal far more than it really does."], "caution": "Some of these results are doubtful; see the notes after them.", "values": {"refractive_index_at_long_wavelengths": 1.88, "electronic_permittivity": 3.54, "refractive_index_at_589_nm": 1.28, "refractive_index_at_589_nm_by_polarisation": {"at 52° from c": 0.94, "along b": 1.32, "at 16° from a": 1.52}, "birefringence_at_long_wavelengths": 0.776, "birefringence_at_589_nm": 0.578, "abbe_number": null, "onset_of_direct_absorption_at_1_per_μm_eV": 1.04, "onset_above_band_gap_eV": 0.0, "onset_of_direct_absorption_at_10_per_μm_eV": 1.09, "direct_absorption_at_589_nm_per_μm": 0, "efficiency_of_an_ideal_solar_cell_0.5_μm_thick_by_direct_absorption_percent": 14.1}, "structure": {"cell": {"a": 12.601, "b": 7.453, "c": 7.648, "beta": 125.95}, "sites": [["Rb", "4i", 0.3967, 0, 0.6581], ["Sr", "2a", 0, 0, 0], ["V", "2c", 0, 0, 0.5], ["V", "4e", 0.25, 0.25, 0], ["F", "4i", 0.1076, 0, 0.3801], ["F", "4i", 0.2356, 0, 0.0799], ["F", "8j", 0.114, 0.2063, 0.6986], ["F", "8j", 0.1163, 0.296, 0.0401]], "relaxed_in": "r²SCAN+U (U = 1 eV on V)", "starting_structure": "a calculated one from the Alexandria database"}, "ground_state": {"method": "r²SCAN+U", "program": "dft", "energy_above_hull_meV_per_atom": 15, "magnetic_order": "ferromagnetic", "kind_of_order_is_decided_in_this_method": false}, "notes_on_the_results": {"notes": ["Every transition is moved up by 0.75 eV, which makes the least direct gap 1.04 eV, as in HSE06. That is also its band gap.", "The transition across r²SCAN+U's least direct gap, at the zone-boundary point k = (1, 0, 0), is weak: its Kane energy 2|p|²/m is 0.02 eV, as a mean over polarisations. No transition at that point up to 3.0 eV higher has a mean Kane energy of 1 eV. But absorption is strong just above that gap, so the transition across the least direct gap doesn't describe the edge.", "Some polarisation reaches 1 per μm at 1.04 eV, but from 1.82 to 3.32 eV none does, and only at 6.03 eV do they all. The first polarisation lies along b and the last at 8° from a, 90° apart. In between, the strongest absorption falls back to 0.00 per μm, at 1.88 eV.", "Up to 8 eV, the mean ε₂, smoothed by 0.1 eV, has peaks of 7.6 at 1.2 eV, 0.37 at 3.8 eV and 0.58 at 6.6 eV.", "The mean index rises by 0.2200 from 656 to 486 nm, for an Abbe number of 1.3, which doesn't count, since the crystal absorbs at or near those wavelengths.", "Sunlight (AM1.5G) offers 46.0 mA/cm² above the band gap of 1.04 eV, of which a film 500 nm thick on a mirror, with no reflection at its front, absorbs 21.0. With only the radiative loss of a perfect absorber with that gap, a film's efficiency would be 14.1%. That is as uncertain as the absorption near the edge.", "The shift exceeds the gap that it corrects, so the strength of the absorption near the edge is uncertain. Where that absorption is strong, the index is uncertain too, even at long wavelengths. In a magnet one shift for all transitions is crude, and those within an ion's own shell, which colour many such crystals, are missing.", "A weaker band lies below the main absorption, and the onset at 1 per μm may be either's.", "The remaining notes are on the crystal's structure and ground state.", "The crystal's relaxation moved far from the starting structure.", "The crystal's relaxation began in space group R-3m with 18 atoms in the primitive cell, and didn't keep that symmetry.", "The magnetic order is undecided, since the lowest states are too close to rank with confidence."]}, "run_times": {"this_property": ["HSE06 single point with band energies (18 atoms, 3×3×3 k-mesh, bands at 6 k-points, spin-polarised): 55 s on 16 vCPUs (Intel Xeon).", "r²SCAN+U single point with independent-particle optics (18 atoms, 200 k-points, 159 bands, k·p interpolation between the k-points, spin-polarised): 1.7 min on 16 vCPUs (Intel Xeon).", "r²SCAN+U single point with independent-particle optics (18 atoms, 200 k-points, 1 k-point for the optics, 42 empty bands, spin-polarised): 95 s on 16 vCPUs (Intel Xeon).", "Together these used 67 vCPU-minutes."]}}